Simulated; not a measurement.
{"series": "A free film of polar orthorhombic (Pca2₁) HfO2 with (001) faces, 12 layers of cations thick, at its crystal's own lattice", "what_changes": "what cancels the polarisation's bound charge", "about": "These values are gathered from the members' own records, and the series may have further members that aren't given here. A pair of members is compared in the methods that have both. The methods disagree on it if two put it in opposite orders, each by more than any stated margin, and it's otherwise too close to tell if one is within that margin. Signs are counted likewise. A percentage is null where the mean size is within the margin. Agreement between methods doesn't show that they're right.", "quantities": [{"quantity": "the film's gap, in eV", "methods_and_checks": [{"for": ["nothing"], "about": "Single points, in VASP unless another code is named, on r²SCAN+rVV10 structures that the learned potential PET-MAD searched, at 0 K with static nuclei. One-shot HSE06 is HSE06's energy and levels on r²SCAN+rVV10's orbitals, without self-consistency. The crystals' ionisation energies in HSE06, one-shot or self-consistent, against 9 from photoemission on oxides and GaN: 7% off on average (our mark is 10%), and 3 are too large in size; the changes between them are 71% off (mark 50%), and 24 of 27 go the right way. This missed our marks. A search with twice the effort, from another seed, found a lower form, by over 0.02 J/m², in 0 of 40 bare films that keep their phase. The largest gain was 0.00 J/m², or 0% of their mean surface energy. The records give the forms so found, but a film with no such start may have missed as much. One-shot gaps are wider than self-consistent ones by 10% in TiO2, 32% in CeO2, and within 5% of them in our other compounds that had both."}, {"for": ["1 × (F⁻ added on the polarisation's positive face and O replaced by F on its negative one)"], "about": "Single points, in VASP unless another code is named, on r²SCAN+rVV10 structures that the learned potential PET-MAD searched, at 0 K with static nuclei. One-shot HSE06 is HSE06's energy and levels on r²SCAN+rVV10's orbitals, without self-consistency. The crystals' ionisation energies in HSE06, one-shot or self-consistent, against 9 from photoemission on oxides and GaN: 7% off on average (our mark is 10%), and 3 are too large in size; the changes between them are 71% off (mark 50%), and 24 of 27 go the right way. This missed our marks. A search with twice the effort, from another seed, found a lower form, by over 0.02 J/m², in 3 of 34 films with an ending or moved ions that keep their phase. The largest gain was 0.09 J/m², or 8% of their mean surface energy. The records give the forms so found, but a film with no such start may have missed as much. One-shot gaps are wider than self-consistent ones by 10% in TiO2, 32% in CeO2, and within 5% of them in our other compounds that had both."}, {"for": ["1 × (OH⁻ added on the polarisation's positive face and H⁺ added on its negative one)"], "about": "Single points, in VASP unless another code is named, on r²SCAN+rVV10 structures that the learned potential PET-MAD searched, at 0 K with static nuclei. One-shot HSE06 is HSE06's energy and levels on r²SCAN+rVV10's orbitals, without self-consistency. The crystals' ionisation energies in HSE06, one-shot or self-consistent, against 9 from photoemission on oxides and GaN: 7% off on average (our mark is 10%), and 3 are too large in size; the changes between them are 71% off (mark 50%), and 24 of 27 go the right way. This missed our marks. A search with twice the effort, from another seed, found a lower form, by over 0.02 J/m², in 3 of 34 films with an ending or moved ions that keep their phase. The largest gain was 0.09 J/m², or 8% of their mean surface energy. The records give the forms so found, but a film with no such start may have missed as much. With hydrogen on the faces, the levels depend on which of several nearly tied arrangements is lowest. In 33 of our first 94 watered films with several forms, those within 0.1 eV of each other differed by over 0.5 eV in the vacuum's step, and by up to 1.9 eV, or 30% of an ionisation energy. One-shot gaps are wider than self-consistent ones by 10% in TiO2, 32% in CeO2, and within 5% of them in our other compounds that had both."}], "members": [{"member": "nothing", "note": "It has left its phase, as it was cut, and its middle fits the monoclinic (P2₁/c) crystal. DFT relaxed no start in that phase.", "r²SCAN+rVV10": 4.21, "one-shot HSE06": 5.45}, {"member": "1 × (F⁻ added on the polarisation's positive face and O replaced by F on its negative one)", "r²SCAN+rVV10": 4.15, "one-shot HSE06": 5.28}, {"member": "1 × (OH⁻ added on the polarisation's positive face and H⁺ added on its negative one)", "r²SCAN+rVV10": 3.96, "one-shot HSE06": 5.09}], "agreement": {"margin": 0.05, "one-shot HSE06 against r²SCAN+rVV10": {"on_each_member's_sign": {"agree": 3, "disagree": 0}, "on_each_pair's_order": {"agree": 3, "disagree": 0}, "mean_difference": 1.17, "mean_absolute_difference_as_percent_of_the_mean_size": 28.4, "mean_absolute_difference_in_changes_between_members_as_percent_of_their_mean_size": 44.0}}}, {"quantity": "the crystal's ionisation energy through the film's faces, as their mean, in eV", "methods_and_checks": [{"for": ["nothing"], "about": "Single points, in VASP unless another code is named, on r²SCAN+rVV10 structures that the learned potential PET-MAD searched, at 0 K with static nuclei. One-shot HSE06 is HSE06's energy and levels on r²SCAN+rVV10's orbitals, without self-consistency. The crystals' ionisation energies in HSE06, one-shot or self-consistent, against 9 from photoemission on oxides and GaN: 7% off on average (our mark is 10%), and 3 are too large in size; the changes between them are 71% off (mark 50%), and 24 of 27 go the right way. This missed our marks. A search with twice the effort, from another seed, found a lower form, by over 0.02 J/m², in 0 of 40 bare films that keep their phase. The largest gain was 0.00 J/m², or 0% of their mean surface energy. The records give the forms so found, but a film with no such start may have missed as much. One-shot gaps are wider than self-consistent ones by 10% in TiO2, 32% in CeO2, and within 5% of them in our other compounds that had both."}, {"for": ["1 × (F⁻ added on the polarisation's positive face and O replaced by F on its negative one)"], "about": "Single points, in VASP unless another code is named, on r²SCAN+rVV10 structures that the learned potential PET-MAD searched, at 0 K with static nuclei. One-shot HSE06 is HSE06's energy and levels on r²SCAN+rVV10's orbitals, without self-consistency. The crystals' ionisation energies in HSE06, one-shot or self-consistent, against 9 from photoemission on oxides and GaN: 7% off on average (our mark is 10%), and 3 are too large in size; the changes between them are 71% off (mark 50%), and 24 of 27 go the right way. This missed our marks. A search with twice the effort, from another seed, found a lower form, by over 0.02 J/m², in 3 of 34 films with an ending or moved ions that keep their phase. The largest gain was 0.09 J/m², or 8% of their mean surface energy. The records give the forms so found, but a film with no such start may have missed as much. One-shot gaps are wider than self-consistent ones by 10% in TiO2, 32% in CeO2, and within 5% of them in our other compounds that had both."}, {"for": ["1 × (OH⁻ added on the polarisation's positive face and H⁺ added on its negative one)"], "about": "Single points, in VASP unless another code is named, on r²SCAN+rVV10 structures that the learned potential PET-MAD searched, at 0 K with static nuclei. One-shot HSE06 is HSE06's energy and levels on r²SCAN+rVV10's orbitals, without self-consistency. The crystals' ionisation energies in HSE06, one-shot or self-consistent, against 9 from photoemission on oxides and GaN: 7% off on average (our mark is 10%), and 3 are too large in size; the changes between them are 71% off (mark 50%), and 24 of 27 go the right way. This missed our marks. A search with twice the effort, from another seed, found a lower form, by over 0.02 J/m², in 3 of 34 films with an ending or moved ions that keep their phase. The largest gain was 0.09 J/m², or 8% of their mean surface energy. The records give the forms so found, but a film with no such start may have missed as much. With hydrogen on the faces, the levels depend on which of several nearly tied arrangements is lowest. In 33 of our first 94 watered films with several forms, those within 0.1 eV of each other differed by over 0.5 eV in the vacuum's step, and by up to 1.9 eV, or 30% of an ionisation energy. One-shot gaps are wider than self-consistent ones by 10% in TiO2, 32% in CeO2, and within 5% of them in our other compounds that had both."}], "members": [{"member": "nothing", "note": "It has left its phase, as it was cut, and its middle fits the monoclinic (P2₁/c) crystal. DFT relaxed no start in that phase."}, {"member": "1 × (F⁻ added on the polarisation's positive face and O replaced by F on its negative one)", "r²SCAN+rVV10": 7.19, "one-shot HSE06": 7.95}, {"member": "1 × (OH⁻ added on the polarisation's positive face and H⁺ added on its negative one)", "r²SCAN+rVV10": 6.83, "one-shot HSE06": 7.58}], "agreement": {"margin": 0.05, "one-shot HSE06 against r²SCAN+rVV10": {"on_each_member's_sign": {"agree": 2, "disagree": 0}, "on_each_pair's_order": {"agree": 1, "disagree": 0}, "mean_difference": 0.755, "mean_absolute_difference_as_percent_of_the_mean_size": 10.8, "mean_absolute_difference_in_changes_between_members_as_percent_of_their_mean_size": 2.8}}}, {"quantity": "the mean surface stress, in N/m", "methods_and_checks": [{"for": ["nothing"], "about": "Single points, in VASP unless another code is named, on r²SCAN+rVV10 structures that the learned potential PET-MAD searched, at 0 K with static nuclei. One-shot HSE06 is HSE06's energy and levels on r²SCAN+rVV10's orbitals, without self-consistency. It hasn't been checked against measurements. A search with twice the effort, from another seed, found a lower form, by over 0.02 J/m², in 0 of 40 bare films that keep their phase. The largest gain was 0.00 J/m², or 0% of their mean surface energy. The records give the forms so found, but a film with no such start may have missed as much."}, {"for": ["1 × (F⁻ added on the polarisation's positive face and O replaced by F on its negative one)", "1 × (OH⁻ added on the polarisation's positive face and H⁺ added on its negative one)"], "about": "Single points, in VASP unless another code is named, on r²SCAN+rVV10 structures that the learned potential PET-MAD searched, at 0 K with static nuclei. One-shot HSE06 is HSE06's energy and levels on r²SCAN+rVV10's orbitals, without self-consistency. It hasn't been checked against measurements. A search with twice the effort, from another seed, found a lower form, by over 0.02 J/m², in 3 of 34 films with an ending or moved ions that keep their phase. The largest gain was 0.09 J/m², or 8% of their mean surface energy. The records give the forms so found, but a film with no such start may have missed as much."}], "members": [{"member": "nothing", "note": "It has left its phase, as it was cut, and its middle fits the monoclinic (P2₁/c) crystal. DFT relaxed no start in that phase."}, {"member": "1 × (F⁻ added on the polarisation's positive face and O replaced by F on its negative one)", "r²SCAN+rVV10": 0.93}, {"member": "1 × (OH⁻ added on the polarisation's positive face and H⁺ added on its negative one)", "r²SCAN+rVV10": 0.89}]}, {"quantity": "the vacuum's level beside the polarisation's negative face, over that beside its positive one, in eV", "methods_and_checks": [{"for": ["nothing"], "about": "Single points, in VASP unless another code is named, on r²SCAN+rVV10 structures that the learned potential PET-MAD searched, at 0 K with static nuclei. One-shot HSE06 is HSE06's energy and levels on r²SCAN+rVV10's orbitals, without self-consistency. It hasn't been checked against measurements. A search with twice the effort, from another seed, found a lower form, by over 0.02 J/m², in 0 of 40 bare films that keep their phase. The largest gain was 0.00 J/m², or 0% of their mean surface energy. The records give the forms so found, but a film with no such start may have missed as much."}, {"for": ["1 × (F⁻ added on the polarisation's positive face and O replaced by F on its negative one)"], "about": "Single points, in VASP unless another code is named, on r²SCAN+rVV10 structures that the learned potential PET-MAD searched, at 0 K with static nuclei. One-shot HSE06 is HSE06's energy and levels on r²SCAN+rVV10's orbitals, without self-consistency. It hasn't been checked against measurements. A search with twice the effort, from another seed, found a lower form, by over 0.02 J/m², in 3 of 34 films with an ending or moved ions that keep their phase. The largest gain was 0.09 J/m², or 8% of their mean surface energy. The records give the forms so found, but a film with no such start may have missed as much."}, {"for": ["1 × (OH⁻ added on the polarisation's positive face and H⁺ added on its negative one)"], "about": "Single points, in VASP unless another code is named, on r²SCAN+rVV10 structures that the learned potential PET-MAD searched, at 0 K with static nuclei. One-shot HSE06 is HSE06's energy and levels on r²SCAN+rVV10's orbitals, without self-consistency. It hasn't been checked against measurements. A search with twice the effort, from another seed, found a lower form, by over 0.02 J/m², in 3 of 34 films with an ending or moved ions that keep their phase. The largest gain was 0.09 J/m², or 8% of their mean surface energy. The records give the forms so found, but a film with no such start may have missed as much. With hydrogen on the faces, the levels depend on which of several nearly tied arrangements is lowest. In 33 of our first 94 watered films with several forms, those within 0.1 eV of each other differed by over 0.5 eV in the vacuum's step, and by up to 1.9 eV, or 30% of an ionisation energy."}], "members": [{"member": "nothing", "note": "It has left its phase, as it was cut, and its middle fits the monoclinic (P2₁/c) crystal. DFT relaxed no start in that phase.", "r²SCAN+rVV10": -0.02, "r²SCAN": -0.02, "PBEsol": -0.01, "LDA": -0.01}, {"member": "1 × (F⁻ added on the polarisation's positive face and O replaced by F on its negative one)", "r²SCAN+rVV10": 0.41, "r²SCAN": 0.4, "PBEsol": 0.42, "LDA": 0.46}, {"member": "1 × (OH⁻ added on the polarisation's positive face and H⁺ added on its negative one)", "r²SCAN+rVV10": -0.62, "r²SCAN": -0.63, "PBEsol": -0.57, "LDA": -0.54}], "agreement": {"margin": 0.05, "all methods": {"on_each_member's_sign": {"agree": 2, "disagree": 0, "too_close_to_tell": 1}, "on_each_pair's_order": {"agree": 3, "disagree": 0}}, "r²SCAN against r²SCAN+rVV10": {"on_each_member's_sign": {"agree": 2, "disagree": 0, "too_close_to_tell": 1}, "on_each_pair's_order": {"agree": 3, "disagree": 0}, "mean_difference": -0.00667, "mean_absolute_difference_as_percent_of_the_mean_size": 1.9, "mean_absolute_difference_in_changes_between_members_as_percent_of_their_mean_size": 1.0}, "PBEsol against r²SCAN+rVV10": {"on_each_member's_sign": {"agree": 2, "disagree": 0, "too_close_to_tell": 1}, "on_each_pair's_order": {"agree": 3, "disagree": 0}, "mean_difference": 0.0233, "mean_absolute_difference_as_percent_of_the_mean_size": 6.7, "mean_absolute_difference_in_changes_between_members_as_percent_of_their_mean_size": 3.9}, "LDA against r²SCAN+rVV10": {"on_each_member's_sign": {"agree": 2, "disagree": 0, "too_close_to_tell": 1}, "on_each_pair's_order": {"agree": 3, "disagree": 0}, "mean_difference": 0.0467, "mean_absolute_difference_as_percent_of_the_mean_size": 13.3, "mean_absolute_difference_in_changes_between_members_as_percent_of_their_mean_size": 6.8}}}, {"quantity": "the polar shift in the film's middle, as a percentage of the crystal's", "methods_and_checks": [{"for": ["nothing"], "about": "Single points, in VASP unless another code is named, on r²SCAN+rVV10 structures that the learned potential PET-MAD searched, at 0 K with static nuclei. One-shot HSE06 is HSE06's energy and levels on r²SCAN+rVV10's orbitals, without self-consistency. It hasn't been checked against measurements. A search with twice the effort, from another seed, found a lower form, by over 0.02 J/m², in 0 of 40 bare films that keep their phase. The largest gain was 0.00 J/m², or 0% of their mean surface energy. The records give the forms so found, but a film with no such start may have missed as much."}, {"for": ["1 × (F⁻ added on the polarisation's positive face and O replaced by F on its negative one)"], "about": "Single points, in VASP unless another code is named, on r²SCAN+rVV10 structures that the learned potential PET-MAD searched, at 0 K with static nuclei. One-shot HSE06 is HSE06's energy and levels on r²SCAN+rVV10's orbitals, without self-consistency. It hasn't been checked against measurements. A search with twice the effort, from another seed, found a lower form, by over 0.02 J/m², in 3 of 34 films with an ending or moved ions that keep their phase. The largest gain was 0.09 J/m², or 8% of their mean surface energy. The records give the forms so found, but a film with no such start may have missed as much."}, {"for": ["1 × (OH⁻ added on the polarisation's positive face and H⁺ added on its negative one)"], "about": "Single points, in VASP unless another code is named, on r²SCAN+rVV10 structures that the learned potential PET-MAD searched, at 0 K with static nuclei. One-shot HSE06 is HSE06's energy and levels on r²SCAN+rVV10's orbitals, without self-consistency. It hasn't been checked against measurements. A search with twice the effort, from another seed, found a lower form, by over 0.02 J/m², in 3 of 34 films with an ending or moved ions that keep their phase. The largest gain was 0.09 J/m², or 8% of their mean surface energy. The records give the forms so found, but a film with no such start may have missed as much. With hydrogen on the faces, the levels depend on which of several nearly tied arrangements is lowest. In 33 of our first 94 watered films with several forms, those within 0.1 eV of each other differed by over 0.5 eV in the vacuum's step, and by up to 1.9 eV, or 30% of an ionisation energy."}], "members": [{"member": "nothing", "note": "It has left its phase, as it was cut, and its middle fits the monoclinic (P2₁/c) crystal. DFT relaxed no start in that phase."}, {"member": "1 × (F⁻ added on the polarisation's positive face and O replaced by F on its negative one)", "r²SCAN+rVV10": 109.0}, {"member": "1 × (OH⁻ added on the polarisation's positive face and H⁺ added on its negative one)", "r²SCAN+rVV10": 109.0}]}]}